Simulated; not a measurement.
{"formula": "Hf2ZrPd4Sb4", "space_group": "I-42m", "property": "refractive index and optical absorption", "method": {"name": "r²SCAN by independent particles, moved to HSE06's gap, without excitons, local fields, phonons or spin–orbit coupling", "program": "dft", "known_error": "In our tests on 54 crystals with direct gaps over 1.2 eV, it missed the refractive index measured below the gap by 3% on average, while Abbe numbers were about a quarter too high, and absorption near the edge was often only half the measured."}, "notes": ["If p, d or f levels of Sb form a band edge, spin–orbit coupling mixes them, which can brighten a weak or forbidden transition, though not one that parity forbids, and can shrink the spread between polarisations.", "The onsets share the error of HSE06's gap. In our tests on nine compounds of Pd, Pt or Ir without moments, none an oxide, fluoride or chloride, HSE06 missed the measured gap by 0.3 eV on average, either way."], "caution": "The crystal's structure or ground state is in some doubt; see the notes after the results.", "structure": {"cell": {"a": 6.336, "c": 12.452}, "sites": [["Hf", "4d", 0, 0.5, 0.25], ["Zr", "2a", 0, 0, 0], ["Pd", "8i", 0.2407, 0.2407, 0.13], ["Sb", "4c", 0, 0.5, 0], ["Sb", "4e", 0, 0, 0.2606]], "relaxed_in": "r²SCAN", "starting_structure": "a calculated one from the Open Quantum Materials Database"}, "values": {"refractive_index_at_long_wavelengths": 4.02, "electronic_permittivity": 16.2, "refractive_index_at_589_nm": 5.21, "refractive_index_at_589_nm_by_polarisation": {"across c": 5.15, "along c": 5.33}, "birefringence_at_long_wavelengths": 0.039, "birefringence_at_589_nm": 0.187, "abbe_number": null, "onset_of_direct_absorption_at_1_per_μm_eV": 1.34, "onset_above_band_gap_eV": 0.4, "onset_of_direct_absorption_at_10_per_μm_eV": 1.72, "direct_absorption_at_589_nm_per_μm": 33, "efficiency_of_an_ideal_solar_cell_0.5_μm_thick_by_direct_absorption_percent": 20.2}, "ground_state": {"method": "r²SCAN", "program": "dft", "energy_above_hull_meV_per_atom": 0, "magnetic_order": "none"}, "notes_on_the_results": {"notes": ["Every transition is moved up by 0.19 eV, which makes the least direct gap 1.25 eV, as in HSE06. The band gap in HSE06 is 0.94 eV, and without phonons nothing is absorbed between the two.", "The transition across r²SCAN's least direct gap, at Γ, is weak: its Kane energy 2|p|²/m is 0.14 eV, as a mean over polarisations (0.20 across c and 0.00 along c). That is summed over the 2 transitions within about 0.03 eV of the lowest. The first transition at that point whose mean Kane energy is 1 eV or more lies 1.07 eV higher.", "Some polarisation reaches 1 per μm at 1.32 eV, and at 1.48 eV all of them do, a spread of 0.16 eV. By axis, it is first reached at 1.32 eV across c and 1.48 eV along c.", "Up to 8 eV, the mean ε₂, smoothed, has a peak of 24 at 2.5 eV.", "Light of 589 nm lies above the direct gap, so the index there is the real part of a complex one, which we haven't tested and which can change fast with the wavelength. The mean index doesn't rise from 656 nm to 486, where it is 5.38 and 4.32, so it has no Abbe number.", "Sunlight (AM1.5G) offers 51.5 mA/cm² above the band gap of 0.94 eV, of which a film 500 nm thick on a mirror, with no reflection at its front, absorbs 34.3 by direct transitions. With only the radiative loss of a perfect absorber with that gap, a film's efficiency would be 20.2%. With so indirect a gap a real film also absorbs with a phonon's help, as silicon does, and could be far more efficient.", "The remaining notes are on the crystal's structure and ground state.", "Without spin–orbit coupling, a narrow gap in r²SCAN of a compound of Sb, Te, Hg or Tl can be too wide as well as too narrow."]}, "run_times": {"this_property": ["HSE06 single point with band energies (11 atoms, 75 k-points, bands at 7 k-points): 1.7 min on 16 vCPUs (AMD EPYC).", "r²SCAN single point with independent-particle optics, 2 runs (11 atoms, 147 k-points): 51 s (1 k-point for the optics, 52 empty bands) and 12 min (82 empty bands) on 4 vCPUs (AMD EPYC).", "Together these used 80 vCPU-minutes."]}}